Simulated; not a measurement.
{"formula": "Ba3SrO4", "space_group": "Cmmm", "property": "point defect", "of": {"defect": "Sr on Ba's site", "site": ["Ba", "4f", 0.25, 0.25, 0.5]}, "method": {"name": "HSE06 supercell at one k-point, with the atoms held where r²SCAN left them after a search in PBEsol, and corrected for its size", "program": "VASP 6.6.1, with our DFT code for the band gap and the permittivities, and pydefect 0.10.1 for the correction", "known_error": "This sort of defect wasn't checked systematically, but donors' levels deeper than 0.1 eV were 0.3 eV from measured ones on average, and anion vacancies' 0.5 eV; it binds localised holes less deeply than our study in r²SCAN, by up to 2 eV in the widest gaps."}, "notes": ["An electron that might trap itself beside it wasn't sought. Only the nearest neighbours are listed, so longer bonds may be left out.", "The remaining notes are on the crystal's structure and ground state.", "The gap in r²SCAN is typically 20 to 30% too narrow, by our tests."], "caution": "Some of these results are doubtful; see the notes after them.", "structure": {"cell": {"a": 7.719, "b": 10.903, "c": 3.853}, "sites": [["Ba", "2a", 0, 0, 0], ["Ba", "4f", 0.25, 0.25, 0.5], ["Sr", "2b", 0.5, 0, 0], ["O", "4h", 0.2595, 0, 0.5], ["O", "4i", 0, 0.2559, 0]], "relaxed_in": "r²SCAN", "starting_structure": "a calculated one from the Alexandria database"}, "values": {"host_band_gap_eV": 3.4, "stable_charges": [0], "transition_levels": []}, "ground_state": {"method": "r²SCAN", "program": "our DFT code", "energy_above_hull_meV_per_atom": 24, "magnetic_order": "none"}, "notes_on_the_results": {"notes": ["Charges from +2 to −2 were calculated, in a supercell of 48 atoms whose images lie 10.2 Å apart. There, at one mean-value k-point, away from Γ, VASP relaxed 17 defect structures with PBEsol, and then, with r²SCAN, the best at each charge that the defect held. A relaxation stops, often at its first step in the second functional, once it is predicted to gain under 4 meV more in the first or 8 meV in the second, and that gain is counted. One that runs out of steps may have up to 50 meV left. The size correction (after Kumagai and Oba) uses a static permittivity of 49 to 64 by axis. Of two sites it is on the one that is lowest at a charge of 0, by 0.18 eV in PBEsol. Its other charges were started only there, and on another site its levels may differ.", "VASP then ran HSE06 on three of the defect's structures and on the perfect cell, with the atoms held. Those are the states that were stable in r²SCAN or might become so, and the hybrid hasn't tested any other charge. The valence-band top is the perfect cell's highest level, moved by r²SCAN's step from its k-point to the true top, and the gap of 3.4 eV is HSE06's by our DFT code.", "The defect is neutral at every Fermi level, with no level found in the gap. No positive state was found to be stable in the gap (though the crossing (+2/0) lies only 0.04 eV inside the valence band). No negative state was found to be stable in the gap.", "Counting from the valence-band top, the study from r²SCAN's energies, in the same gap, has (+1/0) at 0.05 eV. That study's energy at a charge of +1 isn't plain r²SCAN's, whose self-interaction tends to spread a carrier. The trapped hole's energy is taken from its orbital, as calculated in the same structure without that carrier.", "At a charge of 0, it has 6 O at 2.61 to 2.64 Å, where Ba had 6 O at 2.73 Å.", "HSE06 often makes so wide a gap too narrow, by a few tenths of an eV or, in the widest, by over 2 eV, so levels may lie further from one edge or both than is given, and one just inside the true gap may be missed."]}, "run_times": {"this_property": ["Our DFT code, r²SCAN single point (8 atoms, 54 k-points): 5 s on 4 vCPUs (AMD EPYC).", "Our DFT code, HSE06 single point with band energies (8 atoms, 54 k-points, bands at 1 k-point): 27 s on 16 vCPUs (AMD EPYC).", "Our DFT code, r²SCAN single point with band energies (8 atoms, 128 k-points, bands at 4 k-points): 7 s on 4 vCPUs (AMD EPYC).", "Our DFT code, r²SCAN DFPT Γ-point phonons, permittivity and Born charges with their ground state (8 atoms, 96 k-points, further k-points of its own for the field's response): 20 s on 16 vCPUs (AMD EPYC).", "pydefect, finite-size charge corrections, 19 runs: 2 to 4 s each on 4 vCPUs (AMD EPYC), summing to 44 s.", "Its runs, timed or not, include those on the perfect crystal, and the semilocal search for the defect's structures."]}}